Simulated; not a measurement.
{"formula": "NH4HPO3F", "space_group": "P-1", "property": "band gap", "method": {"name": "HSE06, without phonons or spin–orbit coupling, but for the values that name the coupling", "program": "dft", "known_error": "In our tests on crystals of molecules or rare-gas atoms, HSE06's gap was 2 to 4.6 eV narrower than our G₀W₀'s and 3.8 narrower than one measured band gap, though 0.3 above one edge of absorption."}, "notes": ["Coordinates of k are in the reciprocal axes of the conventional cell."], "structure": {"cell": {"a": 7.297, "b": 7.416, "c": 7.654, "alpha": 84.87, "beta": 84.75, "gamma": 67}, "sites": [["N", "2i", 0.1999, 0.2921, 0.3908], ["N", "2i", 0.2215, 0.7938, 0.0997], ["H", "2i", 0.0664, 0.3005, 0.4559], ["H", "2i", 0.1248, 0.7678, 0.0255], ["H", "2i", 0.1905, 0.2737, 0.2603], ["H", "2i", 0.1933, 0.9425, 0.0904], ["H", "2i", 0.2003, 0.7493, 0.2294], ["H", "2i", 0.2227, 0.4182, 0.406], ["H", "2i", 0.3142, 0.1725, 0.4404], ["H", "2i", 0.3672, 0.7168, 0.0568], ["H", "2i", 0.3775, 0.5454, 0.7883], ["H", "2i", 0.4861, 0.0998, 0.713], ["P", "2i", 0.253, 0.2623, 0.905], ["P", "2i", 0.2837, 0.7688, 0.5616], ["O", "2i", 0.1352, 0.2049, 0.0537], ["O", "2i", 0.1839, 0.6673, 0.4669], ["O", "2i", 0.3463, 0.4034, 0.9366], ["O", "2i", 0.3932, 0.8762, 0.4527], ["O", "2i", 0.4023, 0.074, 0.8174], ["O", "2i", 0.4211, 0.638, 0.7062], ["F", "2i", 0.1015, 0.3678, 0.7571], ["F", "2i", 0.1101, 0.9269, 0.671]], "relaxed_in": "r²SCAN+rVV10", "starting_structure": "a measured one from the Crystallography Open Database"}, "values": {"band_gap_eV": 7.52, "gap_type": "indirect", "valence_top_at": "zone-boundary point k = (0, 0.5, 0)", "conduction_bottom_at": "Γ", "least_direct_gap_eV": 7.61, "least_direct_gap_at": "Γ", "band_gap_with_spin_orbit_eV": 7.52}, "ground_state": {"method": "r²SCAN+rVV10", "program": "dft", "energy_above_hull_meV_per_atom": 0, "band_gap_eV": 6.22, "magnetic_order": "none"}, "notes_on_the_results": {"notes": ["Spin–orbit coupling doesn't change the gap in r²SCAN on this structure, and so is taken not to change HSE06's.", "The remaining notes are on the crystal's structure and ground state.", "Its volume ends 6% smaller than in the measured structure from which it began. The calculation leaves out thermal and zero-point expansion."]}, "run_times": {"this_property": ["HSE06 single point with band energies (44 atoms, 3×3×3 k-mesh, bands at 7 k-points): 29 s on 16 vCPUs (AMD EPYC).", "r²SCAN single point, 2 runs (44 atoms): 8 s (24 k-points) and 17 s (120 k-points) on 16 vCPUs (AMD EPYC).", "r²SCAN single point with band energies, 2 runs (44 atoms, 24 k-points): 13 s (bands at 29 k-points) and 17 s (bands at 125 k-points) on 16 vCPUs (AMD EPYC).", "r²SCAN+SOC single point with band energies (44 atoms, 24 k-points, with a search for the band edges over many further k-points): 23 s on 16 vCPUs (AMD EPYC).", "Together these used 29 vCPU-minutes.", "Of these, the runs added for a study of the band edges with spin–orbit coupling (methods run: r²SCAN, r²SCAN+SOC) used 21 vCPU-minutes.", "A calculation may also rest on runs that weren't added for it."]}}